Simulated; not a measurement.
{"series": "Binding of Cl⁻, to give M(III) with 5 × chloride, at a net charge of −2", "what_changes": "the element M", "about": "These values are gathered from the members' own records, and the series may have further members that aren't given here. A pair of members is compared in the methods that have both. The methods disagree on it if two put it in opposite orders, each by more than any stated margin, and it's otherwise too close to tell if one is within that margin. Signs are counted likewise. A percentage is null where the mean size is within the margin. Agreement between methods doesn't show that they're right.", "quantities": [{"quantity": "log₁₀ K of binding, with 12 outer waters", "methods_and_checks": ["Single points in def2-TZVPD and SMD water, with any CCSD(T) in a local approximation (DLPNO) and near its basis limit, on B3LYP-D4's structures and vibrations of the lowest forms that a learned potential proposed, at 25 °C. Any CCSD(T) has ωB97M-V's outer waters. All methods share their arrangements, which scatter by about 6 kJ/mol a solute, so small differences between members may be chance. Against 553 binding constants that were measured, or follow from measured constants, ωB97M-V's values with 12 outer waters were 2.5 powers of ten off on average (50% of their mean size), with a mean error of +1.8. The other methods' average misses were: PBE0-D3(BJ) 3.3, r²SCAN-D4 2.9, CCSD(T) 2.5 (on 131). Between like-charged cases that differ only in the ion or the ligand, the 2741 changes were off by 67% of their measured mean size, and 92% of the 1754 of a power of ten or more had the right sign. Within one oxidation state, the 2708 changes were off by 67% of their measured mean size, and 92% of the 1736 of a power of ten or more had the right sign. The check of ωB97M-V, whose marks were 2 powers of ten, 50% and 85%, was missed."], "members": [{"member": "Cr", "note": "[CrCl₄(H₂O)₂]⁻ + Cl⁻ ⇌ [CrCl₅(H₂O)]²⁻ + H₂O.", "ωB97M-V": -7.9, "PBE0-D3(BJ)": -7.9, "r²SCAN-D4": -8.2}, {"member": "Fe", "note": "[FeCl₄]⁻ + Cl⁻ + H₂O ⇌ [FeCl₅(H₂O)]²⁻.", "ωB97M-V": -1.9, "PBE0-D3(BJ)": -6.4, "r²SCAN-D4": -6.1}, {"member": "Co", "note": "[CoCl₄(H₂O)₂]⁻ + Cl⁻ ⇌ [CoCl₅(H₂O)]²⁻ + H₂O. For a cluster of [CoCl₄(H₂O)₂]⁻: Its closed shell is unstable: letting the spins polarise lowers PBE0's energy by 0.01 eV in a small basis, but the energies are the closed shell's. For a cluster of [CoCl₅(H₂O)]²⁻: Its closed shell is unstable: letting the spins polarise lowers PBE0's energy by 0.02 eV in a small basis, but the energies are the closed shell's. Its record lists a doubt.", "ωB97M-V": -5.7, "PBE0-D3(BJ)": -6.3, "r²SCAN-D4": -6.0, "CCSD(T)": -5.0}, {"member": "Ga", "note": "[GaCl₄]⁻ + Cl⁻ ⇌ [GaCl₅]²⁻. Its record lists a doubt.", "ωB97M-V": -5.4, "PBE0-D3(BJ)": -6.8, "r²SCAN-D4": -6.2, "CCSD(T)": -7.1}, {"member": "Rh", "note": "[RhCl₄(H₂O)₂]⁻ + Cl⁻ ⇌ [RhCl₅(H₂O)]²⁻ + H₂O.", "ωB97M-V": -1.9, "PBE0-D3(BJ)": -1.1, "r²SCAN-D4": -1.9, "CCSD(T)": -1.1}, {"member": "In", "note": "[InCl₄(H₂O)₂]⁻ + Cl⁻ ⇌ [InCl₅(H₂O)]²⁻ + H₂O.", "ωB97M-V": -5.8, "PBE0-D3(BJ)": -5.9, "r²SCAN-D4": -7.2, "CCSD(T)": -5.4}, {"member": "Sb", "note": "[SbCl₄(H₂O)]⁻ + Cl⁻ ⇌ [SbCl₅]²⁻ + H₂O.", "ωB97M-V": -2.5, "PBE0-D3(BJ)": -1.5, "r²SCAN-D4": -2.1, "CCSD(T)": -1.7}, {"member": "Ir", "note": "[IrCl₄(H₂O)₂]⁻ + Cl⁻ ⇌ [IrCl₅(H₂O)]²⁻ + H₂O.", "ωB97M-V": -2.0, "PBE0-D3(BJ)": -2.1, "r²SCAN-D4": -2.4, "CCSD(T)": -0.9}, {"member": "Bi", "note": "[BiCl₄(H₂O)₂]⁻ + Cl⁻ ⇌ [BiCl₅(H₂O)]²⁻ + H₂O. Its record lists a doubt.", "ωB97M-V": -1.2, "PBE0-D3(BJ)": -1.5, "r²SCAN-D4": -2.4, "CCSD(T)": -0.4}], "agreement": {"margin": 0.5, "all methods": {"on_each_member's_sign": {"agree": 8, "disagree": 0, "too_close_to_tell": 1}, "on_each_pair's_order": {"agree": 21, "disagree": 3, "too_close_to_tell": 12}}, "PBE0-D3(BJ) against ωB97M-V": {"on_each_member's_sign": {"agree": 9, "disagree": 0}, "on_each_pair's_order": {"agree": 22, "disagree": 1, "too_close_to_tell": 13}, "mean_difference": -0.578, "mean_absolute_difference_as_percent_of_the_mean_size": 25.7, "mean_absolute_difference_in_changes_between_members_as_percent_of_their_mean_size": 60.6}, "r²SCAN-D4 against ωB97M-V": {"on_each_member's_sign": {"agree": 9, "disagree": 0}, "on_each_pair's_order": {"agree": 22, "disagree": 1, "too_close_to_tell": 13}, "mean_difference": -0.911, "mean_absolute_difference_as_percent_of_the_mean_size": 26.2, "mean_absolute_difference_in_changes_between_members_as_percent_of_their_mean_size": 50.3}, "CCSD(T) against ωB97M-V": {"on_each_member's_sign": {"agree": 6, "disagree": 0, "too_close_to_tell": 1}, "on_each_pair's_order": {"agree": 15, "disagree": 0, "too_close_to_tell": 6}, "mean_difference": 0.414, "mean_absolute_difference_as_percent_of_the_mean_size": 25.7, "mean_absolute_difference_in_changes_between_members_as_percent_of_their_mean_size": 37.5}}}, {"quantity": "log₁₀ K of binding, with no outer waters", "methods_and_checks": ["Single points in def2-TZVPD and SMD water, with any CCSD(T) in a local approximation (DLPNO) and near its basis limit, on B3LYP-D4's structures and vibrations of the lowest forms that a learned potential proposed, at 25 °C. Each species' form was chosen by ωB97M-V, allowing for outer waters, and so needn't be its lowest without them, or in another method. Against 553 binding constants that were measured, or follow from measured constants, ωB97M-V's values with no outer waters were 9.3 powers of ten off on average (185% of their mean size), with a mean error of +9.3. The other methods' average misses were: PBE0-D3(BJ) 10.0, r²SCAN-D4 10.1, LC-ωPBE-D3(BJ) 10.4, CCSD(T) 9.1 (on 188). Between like-charged cases that differ only in the ion or the ligand, the 2741 changes were off by 121% of their measured mean size, and 93% of the 1754 of a power of ten or more had the right sign. Within one oxidation state, the 2708 changes were off by 120% of their measured mean size, and 93% of the 1736 of a power of ten or more had the right sign. The check of ωB97M-V, whose marks were 2 powers of ten, 50% and 85%, was missed."], "members": [{"member": "Cr", "note": "[CrCl₄(H₂O)₂]⁻ + Cl⁻ ⇌ [CrCl₅(H₂O)]²⁻ + H₂O.", "ωB97M-V": 0.3, "PBE0-D3(BJ)": 0.7, "r²SCAN-D4": 0.5, "LC-ωPBE-D3(BJ)": 0.5}, {"member": "Fe", "note": "[FeCl₄]⁻ + Cl⁻ + H₂O ⇌ [FeCl₅(H₂O)]²⁻.", "ωB97M-V": -5.5, "PBE0-D3(BJ)": -7.1, "r²SCAN-D4": -7.0, "LC-ωPBE-D3(BJ)": -8.1}, {"member": "Co", "note": "[CoCl₄(H₂O)₂]⁻ + Cl⁻ ⇌ [CoCl₅(H₂O)]²⁻ + H₂O. For [CoCl₄(H₂O)₂]⁻: Its closed shell is unstable: letting the spins polarise lowers PBE0's energy by 0.01 eV in a small basis, but the energies are the closed shell's. For [CoCl₅(H₂O)]²⁻: Its closed shell is unstable: letting the spins polarise lowers PBE0's energy by 0.04 eV in a small basis, but the energies are the closed shell's. Its record lists a doubt.", "ωB97M-V": -1.3, "PBE0-D3(BJ)": -0.8, "r²SCAN-D4": -1.0, "LC-ωPBE-D3(BJ)": -1.4, "CCSD(T)": -0.6}, {"member": "Ga", "note": "[GaCl₄]⁻ + Cl⁻ ⇌ [GaCl₅]²⁻. Its record lists a doubt.", "ωB97M-V": -7.3, "PBE0-D3(BJ)": -7.7, "r²SCAN-D4": -7.3, "LC-ωPBE-D3(BJ)": -8.9, "CCSD(T)": -9.0}, {"member": "Rh", "note": "[RhCl₄(H₂O)₂]⁻ + Cl⁻ ⇌ [RhCl₅(H₂O)]²⁻ + H₂O.", "ωB97M-V": 2.8, "PBE0-D3(BJ)": 3.3, "r²SCAN-D4": 3.2, "LC-ωPBE-D3(BJ)": 2.8, "CCSD(T)": 3.6}, {"member": "In", "note": "[InCl₄(H₂O)₂]⁻ + Cl⁻ ⇌ [InCl₅(H₂O)]²⁻ + H₂O.", "ωB97M-V": 2.3, "PBE0-D3(BJ)": 2.7, "r²SCAN-D4": 2.5, "LC-ωPBE-D3(BJ)": 2.3, "CCSD(T)": 2.7}, {"member": "Sb", "note": "[SbCl₄(H₂O)]⁻ + Cl⁻ ⇌ [SbCl₅]²⁻ + H₂O.", "ωB97M-V": 2.9, "PBE0-D3(BJ)": 3.9, "r²SCAN-D4": 4.0, "LC-ωPBE-D3(BJ)": 2.8, "CCSD(T)": 3.8}, {"member": "Ir", "note": "[IrCl₄(H₂O)₂]⁻ + Cl⁻ ⇌ [IrCl₅(H₂O)]²⁻ + H₂O.", "ωB97M-V": 3.8, "PBE0-D3(BJ)": 4.0, "r²SCAN-D4": 4.0, "LC-ωPBE-D3(BJ)": 3.7, "CCSD(T)": 4.8}, {"member": "Bi", "note": "[BiCl₄(H₂O)₂]⁻ + Cl⁻ ⇌ [BiCl₅(H₂O)]²⁻ + H₂O. Its record lists a doubt.", "ωB97M-V": 4.9, "PBE0-D3(BJ)": 5.2, "r²SCAN-D4": 5.3, "LC-ωPBE-D3(BJ)": 4.9, "CCSD(T)": 5.7}], "agreement": {"margin": 0.5, "all methods": {"on_each_member's_sign": {"agree": 8, "disagree": 0, "too_close_to_tell": 1}, "on_each_pair's_order": {"agree": 31, "disagree": 0, "too_close_to_tell": 5}}, "PBE0-D3(BJ) against ωB97M-V": {"on_each_member's_sign": {"agree": 8, "disagree": 0, "too_close_to_tell": 1}, "on_each_pair's_order": {"agree": 33, "disagree": 0, "too_close_to_tell": 3}, "mean_difference": 0.144, "mean_absolute_difference_as_percent_of_the_mean_size": 17.0, "mean_absolute_difference_in_changes_between_members_as_percent_of_their_mean_size": 15.8}, "r²SCAN-D4 against ωB97M-V": {"on_each_member's_sign": {"agree": 8, "disagree": 0, "too_close_to_tell": 1}, "on_each_pair's_order": {"agree": 32, "disagree": 0, "too_close_to_tell": 4}, "mean_difference": 0.144, "mean_absolute_difference_as_percent_of_the_mean_size": 13.8, "mean_absolute_difference_in_changes_between_members_as_percent_of_their_mean_size": 13.8}, "LC-ωPBE-D3(BJ) against ωB97M-V": {"on_each_member's_sign": {"agree": 8, "disagree": 0, "too_close_to_tell": 1}, "on_each_pair's_order": {"agree": 33, "disagree": 0, "too_close_to_tell": 3}, "mean_difference": -0.478, "mean_absolute_difference_as_percent_of_the_mean_size": 15.1, "mean_absolute_difference_in_changes_between_members_as_percent_of_their_mean_size": 18.6}, "CCSD(T) against ωB97M-V": {"on_each_member's_sign": {"agree": 7, "disagree": 0}, "on_each_pair's_order": {"agree": 19, "disagree": 0, "too_close_to_tell": 2}, "mean_difference": 0.414, "mean_absolute_difference_as_percent_of_the_mean_size": 24.9, "mean_absolute_difference_in_changes_between_members_as_percent_of_their_mean_size": 19.4}}}, {"quantity": "the product's shortest bond from the centre to that ligand, in Å", "methods_and_checks": ["B3LYP-D4 in C-PCM water, with no outer waters. Each species' form was chosen by ωB97M-V, allowing for outer waters, and so needn't be its lowest without them, or in another method."], "members": [{"member": "Cr", "note": "In [CrCl₅(H₂O)]²⁻.", "B3LYP-D4": 2.341}, {"member": "Fe", "note": "In [FeCl₅(H₂O)]²⁻.", "B3LYP-D4": 2.325}, {"member": "Co", "note": "In [CoCl₅(H₂O)]²⁻. For [CoCl₅(H₂O)]²⁻: Its closed shell is unstable: letting the spins polarise lowers PBE0's energy by 0.04 eV in a small basis, but the energies are the closed shell's.", "B3LYP-D4": 2.261}, {"member": "Ga", "note": "In [GaCl₅]²⁻.", "B3LYP-D4": 2.284}, {"member": "Rh", "note": "In [RhCl₅(H₂O)]²⁻.", "B3LYP-D4": 2.344}, {"member": "In", "note": "In [InCl₅(H₂O)]²⁻.", "B3LYP-D4": 2.514}, {"member": "Sb", "note": "In [SbCl₅]²⁻.", "B3LYP-D4": 2.462}, {"member": "Ir", "note": "In [IrCl₅(H₂O)]²⁻.", "B3LYP-D4": 2.363}, {"member": "Bi", "note": "In [BiCl₅(H₂O)]²⁻.", "B3LYP-D4": 2.655}]}]}